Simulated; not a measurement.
{"formula": "RbAg2HfF8", "space_group": "C2/m", "property": "Bader charges", "method": {"name": "r²SCAN, with Bader's analysis of the density", "program": "our DFT code", "known_error": "In our tests on over 100 crystals, our DFT code's and VASP's mean charges of an element differed by 0.01 e in the median, and by about 0.3 e at most, in perchlorates, where our DFT code's match a calculation with all the electrons."}, "notes": ["Sites are numbered by element in the order of the structure's list, and are given only where an element's atoms differ by 0.05 e or more.", "A Bader charge is not an oxidation state: in a salt it's usually smaller, and in an alloy it also counts how the atoms share the space.", "Our own script averages the atoms' charges, and gives any maximum of the density on a bond between two like atoms of a non-metal or metalloid to those atoms.", "The values leave out spin–orbit coupling.", "The remaining notes are on the crystal's structure and ground state.", "r²SCAN can choose the wrong magnetic order, or give one to a crystal that really has none."], "caution": "The crystal's structure or ground state is in some doubt; see the notes after the results.", "structure": {"cell": {"a": 8.007, "b": 7.141, "c": 7.928, "beta": 102.74}, "sites": [["Rb", "2a", 0, 0, 0], ["Ag", "4i", 0.4587, 0, 0.771], ["Hf", "2c", 0, 0, 0.5], ["F", "4i", 0.2566, 0, 0.5307], ["F", "4i", 0.3399, 0, 0.0036], ["F", "8j", 0.0217, 0.193, 0.6861]], "relaxed_in": "r²SCAN", "starting_structure": "a calculated one from the Alexandria database"}, "values": {"mean_charges_e": {"Rb": 0.93, "Ag": 1.05, "Hf": 2.91, "F": -0.74}, "charges_of_unlike_sites_e": {"F1": -0.74, "F2": -0.69, "F3": -0.77}, "mean_basin_volumes_Å3": {"Rb": 27.2, "Ag": 20.3, "Hf": 9.8, "F": 17.0}}, "ground_state": {"method": "r²SCAN", "program": "our DFT code", "energy_above_hull_meV_per_atom": 92, "magnetic_order": "ferromagnetic", "kind_of_order_is_decided_in_this_method": false}, "notes_on_the_results": {"notes": ["The basins leave out 3% of the cell, where the density is under 0.001 electrons per bohr³.", "The remaining notes are on the crystal's structure and ground state.", "The magnetic order is undecided, since the lowest states are too close to rank with confidence.", "In r²SCAN, a gap as narrow as this crystal's is often half the real one, or less."]}, "run_times": {"this_property": ["Our DFT code, r²SCAN single point with Bader charges (12 atoms, 192 k-points, spin-polarised): 33 s on 16 vCPUs (Intel Xeon)."]}}